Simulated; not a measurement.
{"material": "amorphous Zn₆₀Sn₂₃In₁₇ oxide", "nominal_atomic_percent": {"In": 7.34, "O": 56.8, "Sn": 9.94, "Zn": 25.92}, "how_its_cells_were_made": "The learned potential PET-MAD-S 1.6 cooled 6 melts of about 101 atoms (starting temperature 3300 to 4000 K) at 74 to 88 K/ps, with its pressure corrected to DFT's, to 45% of their starting temperature, and then to 300 K in a few ps. VASP, in r²SCAN+rVV10 without spin, then relaxed each glass's atoms and volume at 0 K. Springs kept the hot anions from pairing. So fast a quench leaves more disorder than a real glass has, and the composition may really crystallise or unmix.", "cells": 6, "density": {"method": "The volume that VASP's r²SCAN+rVV10 gave after the learned potential's quench.", "known_error": "It was 4% from the measured density (root mean square) in 45 oxide glasses and dense films.", "g_per_cm3": 6.17}, "thermal_conductivity": {"method": "Calculated by the harmonic theory of Allen and Feldman, in r²SCAN+rVV10 without spin, by our plane-wave PAW DFT code. That relaxed each cell's atoms again at its volume, to 0.003 eV/Å, and found its force constants by perturbation theory, at 500 eV and Γ. They were interpolated to 4×4×4 wavevectors, with the long-ranged forces of the Born charges. A mode's diffusivity sums its couplings to the others by the heat flux, and we gave that sum's delta function a Gaussian's standard deviation of 0.93 to 1 meV, which is four spacings of the lower half of the modes. The modes have Bose–Einstein statistics, and the structure is frozen at every temperature. Anharmonicity, the long free paths of sound waves, any electrons' heat and a film's interfaces are left out.", "known_error": "It usually reads low, and it failed its check on films. For about 55 bulk oxide glasses at room temperature, it gave a median 0.8 of the measured value, and 0.65 to 1.1 for eight in ten. About a quarter of those were measured as diffusivities, which we multiplied by our own heat capacities. For 19 oxide and nitride films the median was 0.8 too, but that range was 0.5 to 1.6, and it predicted the changes between one laboratory's films no better than assuming none. In–Zn and In–Ga–Zn oxides read 0.45 to 0.75, and no oxide of Hf or Zr could be checked. Other temperatures are nearly unchecked, and the cold values can be much lower still, as Si₃N₄'s was at 100 K.", "numerical_tests": "In tests on three to fourteen oxide cells each, other k-points, a higher cutoff or HSE06 moved the value at 300 K by under 2%. Twice the atoms moved Al₂O₃'s by 2%, and SiO₂'s by −1 ± 8%. VASP's force constants, with our own sum, agreed within 3% in two cells.", "at_300_k_w_per_m_k": 0.809, "its_standard_error_over_the_cells": 0.01, "by_cell_at_300_k_w_per_m_k": {"1": 0.826, "2": 0.804, "3": 0.765, "4": 0.834, "5": 0.821, "6": 0.802}, "thermal_diffusivity_at_300_k_mm2_per_s": 0.307, "by_temperature_w_per_m_k": {"100 K": 0.472, "150 K": 0.61, "200 K": 0.703, "250 K": 0.766, "300 K": 0.809, "400 K": 0.86, "500 K": 0.888, "600 K": 0.904}}, "minimum_thermal_conductivity": {"method": "Cahill and Pohl's formula, for comparison, with the speeds of sound from Voigt's averages of VASP's r²SCAN+rVV10 elastic constants. For those a learned potential proposed how the ions follow a strain.", "known_error": "For about 75 oxides and nitrides, the value at 300 K was a median 1.0 times the measured one, and 0.7 to 1.6 for eight in ten. Such cells' Young's moduli average about a fifth under the measured ones, so the speeds are probably a tenth low.", "longitudinal_and_transverse_speeds_km_per_s": [5.14, 2.5], "at_300_k_w_per_m_k": 0.94, "at_high_temperature_w_per_m_k": 1.1}, "thermodynamics": {"method": "Our harmonic sums over the same r²SCAN+rVV10 modes of our DFT code, at constant volume.", "known_error": "They weren't checked against measurements. They leave out anharmonicity, expansion, the glass transition and the configurational entropy.", "heat_capacity_j_per_g_k": {"100 K": 0.198, "150 K": 0.283, "200 K": 0.347, "250 K": 0.394, "300 K": 0.427, "400 K": 0.469, "500 K": 0.491, "600 K": 0.505}, "vibrational_entropy_at_300_k_j_per_k_and_mole_of_atoms": 22.5, "zero_point_energy_mev_per_atom": 60.7}, "vibrations": {"method": "Our sums over the same harmonic r²SCAN+rVV10 modes and Allen–Feldman diffusivities of our DFT code, with the cells pooled. A participation ratio is 1 where all atoms share a mode's energy equally.", "known_error": "They weren't checked against measurements. In four cells of various glasses, VASP's wavenumbers agreed within about 5 cm⁻¹ (root mean square). So small a cell describes the lowest band poorly, and overstates a localised mode's participation ratio.", "columns": ["per cent of the modes", "their mean diffusivity in mm²/s", "per cent of the conductivity at 300 K", "their mean participation ratio at Γ", "per cent of the infrared intensity at Γ, by the Born charges of every cell"], "by_wavenumber_per_cm": {"0 to 50": [1.8, 0.896, 6.8, 0.23, 0.4], "50 to 100": [10.3, 0.446, 18.7, 0.3, 1.4], "100 to 150": [13.1, 0.385, 20.2, 0.34, 2.3], "150 to 200": [9.9, 0.377, 14.5, 0.38, 3.9], "200 to 250": [8.6, 0.291, 9.4, 0.38, 5.0], "250 to 300": [7.3, 0.187, 4.9, 0.34, 6.7], "300 to 350": [6.0, 0.177, 3.6, 0.27, 12.5], "350 to 400": [6.1, 0.202, 3.9, 0.24, 15.8], "400 to 450": [6.5, 0.24, 4.6, 0.25, 16.6], "450 to 500": [6.2, 0.258, 4.4, 0.24, 10.8], "500 to 550": [6.4, 0.233, 3.7, 0.25, 8.1], "550 to 600": [6.3, 0.203, 2.9, 0.21, 6.9], "600 to 650": [4.9, 0.153, 1.6, 0.17, 3.9], "650 to 700": [4.0, 0.097, 0.7, 0.09, 3.3], "700 to 750": [1.9, 0.044, 0.1, 0.04, 2.0], "750 to 800": [0.5, 0.011, 0.0, 0.02, 0.5]}}, "dielectric_response": {"method": "Perturbation theory in r²SCAN+rVV10 by our DFT code, on a shifted 2×2×2 mesh, with the ions' part from the harmonic modes at Γ. One soft mode can dominate that part in a cell, so these are medians over every cell.", "known_error": "These weren't themselves checked against measurements. In 356 oxide cells both constants were a median 2% above those of a method in VASP, whose static constant erred by about 25% against measured oxides. That one was 1.6 to 1.8 times too high for five of nine films with much La or Zr, and only 0.4 to 0.6 of the four highest measured constants, those of Nb₂O₅, SrTa₂O₆, LaLuO₃ and a bismuth borate.", "electronic_dielectric_constant": 4.37, "static_dielectric_constant": 15.7, "mean_born_charges_e": {"In": 3.23, "O": -2.09, "Sn": 3.92, "Zn": 2.15}}, "run_times": ["r²SCAN+rVV10 relaxation, perturbation theory with a field and Allen–Feldman sums in our DFT code, 6 runs (97 to 104 atoms): 568 to 780 s each on 16 vCPUs (AMD EPYC)."]}